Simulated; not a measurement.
{"formula": "LaSbO4", "space_group": "P2_1/c", "property": "point defect", "of": {"defect": "interstitial O"}, "method": {"name": "r²SCAN supercell at one k-point, searched from several starting structures in PBEsol, relaxed in VASP, given its energies by single points in our DFT code, corrected for its size, and set against HSE06's band edges", "program": "VASP 6.6.1 for the supercells' structures, with our DFT code for their energies, our DFT code for the band edges and the permittivity, and pydefect 0.10.1 for the correction", "known_error": "This sort of defect wasn't checked systematically, but donors' levels deeper than 0.1 eV were 0.4 eV from measured ones on average, and anion vacancies' 0.6 eV; formation energies were 0.5 eV off for Schottky and Frenkel pairs, nearly all in halides, and a like calculation of neutral oxygen vacancies was 0.8 eV off. All those tests but the oxygen vacancies' had VASP's energies for the supercells, and not our DFT code's. The cells weren't relaxed again in our DFT code, which would usually change the energies only slightly. A capture's relaxation and emission peak are more sensitive to that."}, "notes": ["Charges from +2 to −2 were calculated, in a supercell of 96 atoms whose images lie 10.8 Å apart. There, at one mean-value k-point, away from Γ, VASP relaxed 16 defect structures with PBEsol, and then, with r²SCAN, the best at each charge that the defect held. A relaxation stops, often at its first step in the second functional, once it is predicted to gain under 4 meV more in the first or 8 meV in the second, and that gain is counted. One that runs out of steps may have up to 50 meV left. The size correction (after Kumagai and Oba) uses a static permittivity of 12.4 to 18.3 by axis.", "The remaining notes are on the crystal's structure and ground state.", "The gap in r²SCAN is typically 20 to 30% too narrow, by our tests."], "caution": "Some of these results are doubtful; see the notes after them.", "values": {"host_band_gap_eV": 4.96, "stable_charges": [2, 1, 0, -2], "transition_levels": [{"charges": "+2/+1", "above_valence_band_eV": 0.76, "below_conduction_band_eV": 4.2}, {"charges": "+1/0", "above_valence_band_eV": 1.21, "below_conduction_band_eV": 3.75}, {"charges": "0/-2", "above_valence_band_eV": 2.8, "below_conduction_band_eV": 2.16}], "formation_energy_with_fermi_level_at_valence_band_top_eV": {"+2": -0.06, "+1": 0.7, "0": 1.91, "-1": 5.02, "-2": 7.51}, "formation_energy_with_fermi_level_in_mid_gap_eV": 1.91, "growth_for_these_energies": {"favours_the_defect": "most", "chemical_potentials_from_elements_at_0_K_eV": {"O": -1.1}, "in_equilibrium_with": ["O₂ gas at 1000 K and 1 bar"]}, "opposite_growth": {"chemical_potentials_from_elements_at_0_K_eV": {"O": -2.16}, "in_equilibrium_with": ["solid La₃SbO₇ from the Materials Project", "solid La₃Sb₅O₁₂ from the Materials Project"], "adds_to_formation_energy_eV": 1.06}, "unpaired_electrons": {"+2": 0, "+1": 1, "0": 0, "-2": 0}, "capture_of_a_carrier": {"charge_before": -2, "captures": "hole", "zero_phonon_line_eV": 2.5, "relaxation_energy_eV": null, "mean_phonon_energy_meV": null, "huang_rhys_factor": null, "classical_barrier_to_nonradiative_capture_eV": null, "emission_peak_if_radiative_eV": null, "emission_width_at_300_K_eV": null}}, "structure": {"cell": {"a": 5.421, "b": 5.095, "c": 13.672, "beta": 109.52}, "sites": [["La", "4e", 0.1553, 0.1994, 0.1638], ["Sb", "4e", 0.4189, 0.2485, 0.4306], ["O", "4e", 0.0877, 0.1244, 0.333], ["O", "4e", 0.2563, 0.5638, 0.4722], ["O", "4e", 0.3632, 0.0714, 0.5552], ["O", "4e", 0.4948, 0.1045, 0.8136]], "relaxed_in": "r²SCAN", "starting_structure": "a calculated one from the Materials Project"}, "ground_state": {"method": "r²SCAN", "program": "our DFT code", "energy_above_hull_meV_per_atom": 0, "magnetic_order": "none"}, "notes_on_the_results": {"notes": ["Aligned by the mean electrostatic potential, HSE06's valence-band top lies 0.78 eV below r²SCAN's, and its conduction-band bottom 0.34 eV above r²SCAN's, whose gap is 3.84 eV with the supercell's settings. These values leave out spin–orbit coupling, which hardly changes the ground state's gap. Unless it is said below, a deep level stays put while those edges move, so its depth changes by that edge's shift.", "The formation energies and levels are from single points in our DFT code with r²SCAN, at the same k-point, on the structures that VASP relaxed: the perfect cell's and the defect's at charges of +2, +1, 0, −1 and −2. The elements' energies are our DFT code's too, as the chemical potentials are. The structures, the spins, the orbitals that decide which states count and the relaxation that follows a capture are VASP's. So are r²SCAN's own gap and band edges above, and the energy by which the perfect crystal traps a carrier, which therefore compares only roughly with the energies here.", "The level (0/−2) takes more than one electron at once (negative U), and there the charge −1 lies 0.31 eV higher.", "At a charge of −2, it has 1 Sb at 2.03 Å, 1 O at 2.42 Å and 3 La at 2.51 to 2.57 Å, and 2 O atoms have moved 0.7 Å away from it. At a charge of 0, it has 1 O at 1.48 Å. At a charge of +1, with one unpaired electron and 70% of the atoms' spin on two O, it has 1 O at 1.40 Å. At a charge of +2, it has 2 O at 1.47 to 1.54 Å.", "From its element at 0 K, whatever else that would form, it costs 1.10 eV less.", "At a charge of −2 the defect can capture a hole from the valence-band top, which frees 2.50 eV. The energy that the atoms then give to phonons is uncertain, since before they move the captured carrier may lie partly in a band, so it isn't given, and nor is what follows from it. Any error in HSE06's gap passes into these energies. This capture is at the level (−1/−2), 2.50 eV above the valence-band top and 2.46 eV below the conduction-band bottom. That isn't among the levels above, since the state at a charge of −1 misses being stable by 0.31 eV where it comes nearest. In that state, with one unpaired electron and 88% of the atoms' spin on two O, it has 1 Sb at 2.08 Å, 2 O at 2.08 to 2.50 Å and 2 La at 2.47 Å, and one O atom has moved 0.7 Å away from it. The hole is taken from its band's edge, though by this method it first traps itself in this crystal, by 0.83 eV, which would lower the zero-phonon line by as much.", "O₂ is taken as no richer than at 1000 K and 1 bar, and all else is at 0 K. With the Fermi level less than 0.03 eV above the valence-band top, or less than 1.20 eV below the conduction-band bottom, its energy is below zero, so it would form until it had pushed the Fermi level back.", "The level (+2/+1) lies inside r²SCAN's own valence band, and would leave the gap if it moved with that edge to HSE06's. By this method, the last hole at a charge of +2 is bound hardly more deeply, if at all, than one that traps itself in the perfect crystal, which gains 0.83 eV with its self-interaction avoided. So it may belong or pass to the host, and that charge may not be stable. Each charge's spin was chosen at a k-point that splits degenerate levels, and in PBEsol unless another came close there, so a higher one may be the true one. Only its likeliest places were calculated, so a lower one may have been missed. Only the nearest neighbours are listed, so longer bonds may be left out. HSE06 often makes so wide a gap too narrow, by a few tenths of an eV or, in the widest, by over 2 eV, so levels may lie further from one edge or both than is given, and one just inside the true gap may be missed. The edges' error also passes into the formation energies of charged states, and of those with a shallow or localised carrier.", "The remaining notes are on the crystal's structure and ground state.", "Only estimates put some other structures of this formula higher, so one may still be lower. They rest partly on a stored DFT result in ABINIT's r²SCAN, shifted by a fit to the scale of our DFT code's r²SCAN, and partly on a structure that a learned potential relaxed, and DFT didn't."]}, "run_times": {"this_property": ["Our DFT code, r²SCAN single point, 7 runs: from 17 s (24 atoms, 32 k-points) to 2.6 min (97 atoms, 1 k-point, spin-polarised, charged cell) on 4 vCPUs, summing to 11 min.", "Our DFT code, HSE06 single point (24 atoms, 18 k-points): 1.7 min on 16 vCPUs (AMD EPYC).", "Our DFT code, r²SCAN single point with band energies (24 atoms, 60 k-points, bands at 4 k-points): 11 s on 16 vCPUs (AMD EPYC).", "Our DFT code, r²SCAN DFPT Γ-point phonons, permittivity and Born charges with their ground state (24 atoms, 32 k-points, further k-points of its own for the field's response): 80 s on 16 vCPUs (AMD EPYC).", "pydefect, finite-size charge corrections, 17 runs: 2 to 3 s each on 4 vCPUs, summing to 39 s.", "Its runs, timed or not, include those on the perfect crystal, and any on an element, but not those behind its hull of competing phases."]}}